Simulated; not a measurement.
{"formula": "AuRhSe4", "space_group": "P2/m", "property": "electric field gradients and quadrupole couplings", "method": {"name": "r²SCAN", "program": "dft", "known_error": "These runs use's own PAW data, which differ from the ground state's."}, "notes": ["The gradients are for atoms at rest. Vzz is the tensor's principal value of largest size. A coupling is the size of eQVzz/h, for the isotope's tabulated quadrupole moment Q (Stone, IAEA, INDC(NDS)-0833, 2021). A site's number counts its element's sites in the structure's order.", "Spin–orbit coupling is left out, which can move the gradients at and beside Au. In our tests it moved some heavy elements' by next to nothing, and Bi's in Bi₂Se₃ by over half."], "caution": "Some of these results are doubtful; see the notes after them.", "structure": {"cell": {"a": 4.911, "b": 3.721, "c": 7.247, "beta": 91.55}, "sites": [["Au", "1a", 0, 0, 0], ["Rh", "1f", 0, 0.5, 0.5], ["Se", "2m", 0.301, 0, 0.3974], ["Se", "2n", 0.2069, 0.5, 0.8181]], "relaxed_in": "r²SCAN", "starting_structure": "a guess, made by putting other elements into another crystal's structure, and relaxing or resizing it with learned potentials"}, "values": {"sites": {"Au": {"Vzz_1e21_V_per_m2": 24.4, "asymmetry": 0.35, "Vzz_axis": "at 88° to its shortest bond (to Se)", "isotope": "197Au", "quadrupole_coupling_size_MHz": 323, "highest_NQR_line_MHz": 165}, "Rh": {"Vzz_1e21_V_per_m2": 2.83, "asymmetry": 0.29}, "Se1": {"Vzz_1e21_V_per_m2": 35.6, "asymmetry": 0.33}, "Se2": {"Vzz_1e21_V_per_m2": -18.9, "asymmetry": 0.2}}}, "ground_state": {"method": "r²SCAN", "program": "dft", "energy_above_hull_meV_per_atom": 0, "magnetic_order": "none"}, "notes_on_the_results": {"notes": ["By Löwdin's projections in the DFT code, Au's d orbitals hold 9.46 electrons, and dxy + dx²−y² − (dxz + dyz)/2 − dz² is −0.35, with z along the axis of Vzz. These counts move charge from anions to cations, so they compare only between sites with like neighbours, and to about 0.03 electron. A positive imbalance makes Vzz more positive, but uneven p orbitals, which aren't counted, often outweigh it.", "The gradient at Au is less sure than the known error says. Those of linear gold(I) were 11 to 38% too small, and those of square-planar gold(III) up to 1.9 mm/s off, most of all where the measured one is near zero.", "At Rh, Se1 and Se2, a coarser mesh of k-points may change the gradient by up to a quarter, or by 0.04 × 10²¹ V/m² where it is small.", "The remaining notes are on the crystal's structure and ground state.", "The ground state's bands, in r²SCAN, touch or overlap only slightly, and that functional can close a real gap."]}, "run_times": {"this_property": ["r²SCAN single point with electric field gradients (6 atoms, 2,880 k-points): 32 s on 16 vCPUs (Intel Xeon).", "r²SCAN single point with electric field gradients on a coarser k-mesh as a check (6 atoms, 1,386 k-points): 69 s on 4 vCPUs (Intel Xeon).", "r²SCAN single point (6 atoms, 660 k-points): 36 s on 4 vCPUs (AMD EPYC).", "Together these used 16 vCPU-minutes."]}}